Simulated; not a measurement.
{"material": "amorphous Zn₅₂Ga₂₄Al₁₇Zr₇ oxide", "nominal_atomic_percent": {"Al": 7.47, "Ga": 10.55, "O": 56.04, "Zn": 22.86, "Zr": 3.08}, "how_its_cells_were_made": "The learned potential PET-MAD-S 1.6 cooled 6 melts of about 100 atoms (starting temperature 3100 to 3600 K) at 67 to 80 K/ps, with its pressure corrected to DFT's, to 45% of their starting temperature, and then to 300 K in a few ps. VASP, in r²SCAN+rVV10 without spin, then relaxed each glass's atoms and volume at 0 K. Springs kept the hot anions from pairing. So fast a quench leaves more disorder than a real glass has, and the composition may really crystallise or unmix.", "cell": "Number 2 of 6. One cell's values scatter about the glass's.", "atoms_in_the_cell": {"Al": 8, "Ga": 10, "O": 56, "Zn": 23, "Zr": 3}, "structure": {"method": "A learned potential's quench, last relaxed in r²SCAN+rVV10 by our DFT code.", "cubic_cell_side_angstrom": 10.72, "positions_angstrom": {"Al": [[8.61, 4.69, 9.44], [0.57, 0.24, 1.81], [2.51, 1.39, 8.94], [2.35, 9.04, 8.29], [3.2, 2.1, 6.17], [0.15, 6.92, 8.46], [10.45, 5.13, 2.2], [3.89, 3.54, 0.11]], "Ga": [[3.96, 5.31, 6.43], [8.73, 10.38, 7.12], [7.93, 2.55, 3.73], [4.69, 9.16, 10.28], [7.71, 2.61, 7.11], [10.7, 8.15, 5.92], [1.33, 8.03, 2.94], [9.05, 10.29, 4.11], [5.64, 0.91, 4.04], [1.41, 4.11, 7.77]], "O": [[0.63, 6.63, 1.75], [5.18, 10.53, 2.55], [8.04, 3.41, 5.37], [7.31, 0.51, 0.38], [6.5, 1.44, 7.86], [9.83, 9.78, 5.74], [10.53, 0.9, 0.39], [1.77, 10.52, 9.01], [4.26, 0.24, 10.45], [2.62, 6.35, 5.71], [2.08, 1.0, 2.39], [0.91, 9.28, 1.59], [9.12, 1.45, 6.99], [5.19, 10.4, 5.3], [0.16, 4.09, 6.4], [3.2, 8.17, 9.67], [7.15, 5.26, 10.37], [3.07, 7.68, 2.09], [8.25, 8.48, 0.56], [8.86, 5.95, 1.83], [5.33, 3.14, 9.94], [1.1, 8.22, 7.37], [7.83, 4.33, 7.84], [5.52, 8.1, 0.85], [8.57, 3.15, 2.16], [4.28, 2.09, 4.8], [4.74, 5.82, 8.0], [10.33, 5.0, 4.0], [9.92, 6.71, 6.85], [7.92, 6.41, 4.75], [2.98, 3.76, 6.81], [2.36, 9.15, 4.2], [10.44, 0.4, 3.34], [7.18, 9.58, 6.66], [2.61, 4.13, 3.77], [7.69, 0.81, 4.31], [9.63, 6.08, 9.46], [3.73, 5.29, 0.13], [3.73, 9.15, 7.21], [10.63, 7.8, 4.13], [1.05, 2.39, 8.35], [1.66, 1.47, 5.63], [2.56, 2.54, 10.26], [5.72, 5.3, 2.48], [0.54, 3.8, 1.41], [1.51, 5.7, 8.6], [9.26, 9.8, 8.72], [6.16, 2.51, 3.19], [3.94, 2.9, 1.74], [9.25, 3.2, 10.02], [5.08, 7.83, 4.43], [3.72, 1.23, 7.63], [7.89, 9.01, 3.39], [5.99, 9.45, 9.02], [0.45, 8.08, 9.84], [5.2, 4.82, 5.21]], "Zn": [[6.92, 9.7, 1.72], [6.59, 8.9, 4.97], [0.13, 2.0, 6.58], [1.92, 2.98, 2.38], [7.76, 9.72, 9.83], [7.37, 4.6, 1.59], [5.95, 1.35, 9.94], [3.4, 8.13, 5.59], [8.71, 1.86, 0.62], [4.14, 8.98, 3.1], [1.63, 0.21, 4.26], [8.88, 7.29, 3.27], [1.39, 5.05, 4.9], [7.06, 7.06, 0.2], [0.44, 2.81, 10.42], [0.05, 10.09, 9.82], [6.1, 6.22, 4.23], [3.31, 6.21, 9.23], [9.84, 7.27, 0.41], [1.86, 7.86, 0.45], [4.42, 6.44, 1.51], [3.83, 0.91, 1.48], [5.91, 4.61, 8.88]], "Zr": [[4.58, 3.77, 3.56], [9.15, 5.15, 5.69], [5.35, 10.47, 7.3]]}}, "density": {"method": "The volume that VASP's r²SCAN+rVV10 gave after the learned potential's quench.", "known_error": "It was 4% from the measured density (root mean square) in 45 oxide glasses and dense films.", "g_per_cm3": 4.83}, "thermal_conductivity": {"method": "Calculated by the harmonic theory of Allen and Feldman, in r²SCAN+rVV10 without spin, by our plane-wave PAW DFT code. That relaxed the cell's atoms again at its volume, to 0.003 eV/Å, and found its force constants by perturbation theory, at 500 eV and Γ. They were interpolated to 4×4×4 wavevectors, with the long-ranged forces of the Born charges. A mode's diffusivity sums its couplings to the others by the heat flux, and we gave that sum's delta function a Gaussian's standard deviation of 1.1 meV, which is four spacings of the lower half of the modes. The modes have Bose–Einstein statistics, and the structure is frozen at every temperature. Anharmonicity, the long free paths of sound waves, any electrons' heat and a film's interfaces are left out.", "known_error": "It usually reads low, and it failed its check on films. For about 55 bulk oxide glasses at room temperature, it gave a median 0.8 of the measured value, and 0.65 to 1.1 for eight in ten. About a quarter of those were measured as diffusivities, which we multiplied by our own heat capacities. For 19 oxide and nitride films the median was 0.8 too, but that range was 0.5 to 1.6, and it predicted the changes between one laboratory's films no better than assuming none. In–Zn and In–Ga–Zn oxides read 0.45 to 0.75, and no oxide of Hf or Zr could be checked. Other temperatures are nearly unchecked, and the cold values can be much lower still, as Si₃N₄'s was at 100 K.", "at_300_k_w_per_m_k": 0.792, "along_x_y_and_z_at_300_k_w_per_m_k": [0.791, 0.816, 0.77], "by_temperature_w_per_m_k": {"100 K": 0.452, "150 K": 0.59, "200 K": 0.683, "250 K": 0.747, "300 K": 0.792, "400 K": 0.849, "500 K": 0.88, "600 K": 0.899}}, "dielectric_response": {"method": "Perturbation theory in r²SCAN+rVV10 by our DFT code, on a shifted 2×2×2 mesh, with the ions' part from the harmonic modes at Γ. One soft mode can dominate that part in a cell.", "known_error": "These weren't themselves checked against measurements. In 356 oxide cells both constants were a median 2% above those of a method in VASP, whose static constant erred by about 25% against measured oxides. That one was 1.6 to 1.8 times too high for five of nine films with much La or Zr, and only 0.4 to 0.6 of the four highest measured constants, those of Nb₂O₅, SrTa₂O₆, LaLuO₃ and a bismuth borate.", "electronic_dielectric_constant": 3.59, "static_dielectric_constant": 11.0, "mean_born_charges_e": {"Al": 2.78, "Ga": 2.8, "O": -2.02, "Zn": 2.09, "Zr": 4.88}}, "run_times": ["r²SCAN+rVV10 relaxation, perturbation theory with a field and Allen–Feldman sums in our DFT code (100 atoms): 556 s on 16 vCPUs (AMD EPYC)."]}